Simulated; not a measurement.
{"formula": "Sc2RhGe", "space_group": "P2_1/m", "property": "optical response and colour of a metal", "method": {"name": "r²SCAN", "program": "dft", "known_error": "In our tests on 21 metals, its reflectance near 633 nm missed the measured one by 4 percentage points in the median, but by 19 to 28 in copper, TiN and AuAl₂, and in an earlier test by 38 in VN."}, "notes": ["The spectrum is that of independent particles, without local fields or spin–orbit coupling. The free electrons' damping isn't calculated, but taken as 0.1 eV. The transitions between bands are smeared by 0.1 eV, and their lifetimes, which would smooth peaks and dips, are left out.", "A reflectance is a flat surface's at normal incidence, and the colour is that of its mirror reflection in daylight. They and ε are means over polarisations. The film is free-standing and has that mean ε, and the sunlight is AM1.5G. The sphere is far smaller than the wavelength, and a value for a range is a mean over photon energy.", "The lowest plasmon is taken as the first energy at which ε₁ rises through zero with an ε₂ under 2, or under 5 if that zero is sharp. The strongest peak of energy loss can lie far higher. Over 8 eV ε₁ often grazes zero, so the plasmon can be many eV wide, and another zero could have counted. Its energy hasn't been tested against measurement."], "values": {"unscreened_plasma_energy_of_free_electrons_eV": 3.49, "least_unscreened_plasma_energy_over_polarisations_eV": 1.89, "polarisation_of_plasmon_and_onset": "in the direction in which the crystal conducts best", "lowest_plasmon_eV": 14.27, "interband_onset_eV": null, "reflectance_percent": {"450 nm": 45, "550 nm": 49, "633 nm": 52, "650 nm": 53}, "permittivity_at_633_nm": {"ε1": 1.4, "ε2": 18}, "interband_ε2": {"0.5 eV": 26, "0.75 eV": 25, "1 eV": 27, "1.25 eV": 29, "1.5 eV": 25, "2 eV": 18, "3 eV": 14, "5 eV": 10}, "colour_CIELAB": {"L*": 76, "a*": 1, "b*": 5, "C*": 5}, "sunlight_absorbed_by_an_opaque_piece_percent": 46, "daylight_through_a_10_nm_film_percent": 28, "width_of_hyperbolic_range_eV": 0.0, "absorption_of_a_small_sphere_in_water_um2_per_um3": {"400 to 700 nm": 15, "700 to 1350 nm": 4.6}, "mean_interband_ε2_from_800_to_2500_nm": 26}, "structure": {"cell": {"a": 5.478, "b": 4.375, "c": 6.604, "beta": 113.05}, "sites": [["Sc", "2e", 0.1888, 0.25, 0.4203], ["Sc", "2e", 0.2306, 0.25, 0.9083], ["Rh", "2e", 0.6465, 0.25, 0.3015], ["Ge", "2e", 0.6775, 0.25, 0.7954]], "relaxed_in": "r²SCAN", "starting_structure": "a calculated one from the Alexandria database"}, "ground_state": {"method": "r²SCAN", "program": "dft", "energy_above_hull_meV_per_atom": 81, "magnetic_order": "none"}, "notes_on_the_results": {"notes": ["The free electrons' plasma energy is 3.49 eV (5.2 along c, 2.5 along b and 1.9 perpendicular to the bc plane). The plasmon is given for light polarised in the direction in which the crystal conducts best. That polarisation's ε₁ first rises through zero at 2.73 eV, but with an ε₂ of 9.4 that is too damped to count as a plasmon. The lowest zero that is sharp, or has little loss, is the plasmon at 14.27 eV.", "Up to 8 eV, the mean ε₂ of the transitions between bands has a local peak of 30 at 1.3 eV. For light polarised in the direction in which the crystal conducts best, the ε₂ of the transitions between bands is already over 1 at 0.3 eV, the lowest energy that is looked at, so no onset is given. A clear window, in which it stays under 1 just above the plasmon, is looked for only where the plasmon lies under 5 eV.", "At 633 nm, by axis, ε is −5.4 + 16i at 5° from c, 3.3 + 22i along b and 6.2 + 17i nearly perpendicular to the bc plane. Depending on the polarisation, the reflectance runs from 47 to 56%, a contrast of 9 points.", "The absorption of a small sphere of it in water has no strong, clear peak between 0.5 and 5 eV, but rises to 50 μm² per μm³ by 5 eV. The sphere's plasmon needs ε₁ near −3.5 and a small ε₂.", "From 0.3 eV, the lowest energy that is looked at, to 2.77 eV, ε₁ is negative for one polarisation and positive for another, and that is the widest of several such stretches. But to count as hyperbolic it has to be larger in size than ε₂ in both, and no such range is 0.05 eV wide. Within that stretch it comes nearest at 0.64 eV, where ε is −40 + 43i at 7° from c and 21 + 22i nearly perpendicular to the bc plane."]}, "run_times": {"this_property": ["r²SCAN single point with independent-particle optics (8 atoms, 420 k-points, 210-point k-mesh for the optics, 127 bands, k·p interpolation between the k-points): 2.2 min on 4 vCPUs (AMD EPYC)."]}}